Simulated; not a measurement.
{"step": "Si2Cl6* → 2 SiCl3*", "covered_by": "Cl*, 10 in the cell, or 7.4 a nm²", "face": "Mo₃Si(110)", "about": "Part of a network of reactions for the thermal atomic layer deposition of Mo3Si on itself. The slab was cut from the crystal at rev-vdW-DF2's lattice (a = 4.891 Å), and is 6.7 Å thick, with its lowest 44% of atoms held and Si outermost. In rev-vdW-DF2 it had the lowest surface energy of 15 endings of 5 low-index faces that aren't polar, each in its smallest cell, at chemical potentials midway between those of the film's equilibria with its two neighbouring solids. In rev-vdW-DF2's tests of this slab with Cl, CO and an adatom, a finer k-mesh than the energies' moved an energy of adsorption by up to 0.008 eV (0.5%), a wider cell (where the site was the same) by 0.005 eV (0.3%), and more held layers by 0.05 eV (3.1%), where the percentages are of those energies' mean size.", "method": "Plane-wave PAW DFT in our DFT code. rev-vdW-DF2 made the structures and vibrations, from starts that learned potentials proposed, and r²SCAN+rVV10, optB88-vdW and RPBE are single points on those structures. optB88-vdW is close kin to rev-vdW-DF2, so their agreement shows little. RPBE has no dispersion, so it binds large fragments too weakly, to the slab and to each other. A star marks what is adsorbed. Energies are electronic, with no zero-point energy unless they say so. PET-MAD ran with D3 dispersion. The slab is Mo48Si24, with its lowest 32 atoms held, in a cell of 1.35 nm² by 27.5 Å, with a dipole correction. Its k-mesh is 2×2 shifted for structures and 3×3 shifted for energies, which are extrapolated from a Gaussian smearing of 0.2 eV. Each energy had a search for lower electronic states. rev-vdW-DF2's also tested for a magnet, and the other methods have spin only where it found one. In a bond or a structure the slab's atoms are marked (s) and the layer's (l), and z is from the slab's highest atom under the layer alone. Atoms count as bonded within 1.22 times the sum of their covalent radii plus 0.1 Å, and hollows of different stacking aren't told apart. Wavenumbers are with the slab held still, so by the reduced mass the stretch of a bond to one of its atoms is too low, by up to about half where that atom is much the lighter. The layer is held still too, so the stretch of a heavy atom's bond to one of its light atoms can be several times too low. The layer's copies are spectators, and whatever the equation names is added to them. Every structure has that same count, which stay whole on the slab but are arranged anew, and its energy is taken against the layer alone, as its own search arranged it, which needn't be the lowest way. What is added can squeeze the spectators into the rest of a small cell, which can cost more than on a wide face at this coverage. Only a metal atom that is added, bare or in a complex, may bond to spectators, and not if one of its ligands is their like. Any other bond to one counts as another species, and so as another step. Whether such a layer would form, or last at a process's temperature, isn't tested here. Each reactant and product is at its lowest found, in a cell of its own with the whole layer. But Si2Cl6* was sought by landing the free molecule, so a lower form may lie behind a barrier. A path may pass through such a form, and the values still count from the given one.", "the_layer_alone_in_rev-vdW-DF2": {"copies_by_their_bonds": {"Cl to 1 Mo and 1 Si": 6, "Cl to 1 Mo": 2, "Cl to 1 Si": 2}}, "search": "The learned potential PET-MAD began 36 scans and 80 guesses with the bonds half made, tried tops in 96 further arrangements of the spectators, and refined the lowest.", "known_errors": ["Against 15 barriers of small molecules on Ru, Rh, Ir and NiAl, derived from measurements (three are those of functionals that match molecular beams, one of them RPBE), the mean absolute error was 0.41 eV (46% of the mean size) in rev-vdW-DF2, 0.50 (55%) in r²SCAN+rVV10, 0.35 (39%) in optB88-vdW and 0.16 (18%) in RPBE. On average rev-vdW-DF2 put the 7 from the gas 0.56 eV (77%) too low, the 5 splittings on the surface 0.29 eV (31%) too low and the 3 recombinations 0.28 eV (22%) too high. In rev-vdW-DF2, 29 differences between them of over 0.2 eV (0.87 on average) were 58% off, and 86% had the right sign. So rev-vdW-DF2 missed our pass mark (0.2 eV and 25%, with differences under 50% off and 85% right in sign). RPBE met it. Trends between faces are barely tested. No measured case had a halogen, a precursor or a large ligand, or was on Mo or a silicide.", "That check is of clean faces. Among spectators only two values were checked, water's binding among O on Ru and CO's barrier to burning among O on Rh (with 0.44 of a layer, against the measured 0.5), and the mean absolute error was 0.18 eV (20% of the mean size) in rev-vdW-DF2, 0.33 (37%) in r²SCAN+rVV10, 0.18 (21%) in optB88-vdW and 0.27 (30%) in RPBE. These are too few for a pass.", "A lower arrangement may exist. A fragment that is no step's reactant has seldom had such a start.", "Of 161 random states and tops on covered faces, a search twice as long from another seed found one lower by over 0.1 eV for 29 (18%), by 1.12 eV at most, and only a higher one for 25. It found one for 1 of the 2 that had none.", "In 14 random cases with no spin in the narrower cells, VASP's r²SCAN+rVV10 gave the saddles' heights over their two ends within 0.008 eV of this program's on average (1.0% of their mean size), and 0.04 eV at worst."], "outcome": "Its barrier is unknown, which doesn't show that the step is slow. The search with the potential found no path from these reactants to these products. That may mean that the layer leaves it no room or reacts with it, or only that the search failed.", "notes": ["Si2Cl6* is bound differently on the clean face (Cl to 1 Mo (×3)), so the two faces' values are of unlike states."], "run_times": ["a search for a fragment's layers with the learned potential PET-MAD (92 atoms): 3,029 s on 16 vCPUs (AMD EPYC).", "anneals by molecular dynamics, and relaxations with a learned potential, and not DFT (82 atoms): 42 s on one shared H100.", "relaxations with a learned potential, and not DFT (82 atoms): 2 s on one shared H100.", "rev-vdW-DF2 relaxation of a slab in our DFT code, 4 runs (82 atoms): 70 to 89 s each on 16 vCPUs (AMD EPYC).", "rev-vdW-DF2 single point on a slab in our DFT code, with a search for lower electronic states (82 atoms): 393 s on 16 vCPUs (AMD EPYC).", "a search for a fragment's poses with the learned potential PET-MAD (80 atoms): 651 s on 16 vCPUs (AMD EPYC).", "a search for a step's saddles with the learned potential PET-MAD, 2 runs (80 to 90 atoms): 2,164 to 3,421 s each on 16 vCPUs (AMD EPYC, Intel Xeon).", "a search for a fragment's poses among spectators with the learned potential PET-MAD (90 atoms): 386 s on 16 vCPUs (AMD EPYC)."]}